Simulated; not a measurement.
{"formula": "Cs2Te5", "space_group": "Cmcm", "property": "Seebeck coefficient against doping and temperature", "of": {"carriers": "electrons"}, "method": {"name": "Boltzmann equation at a constant relaxation time, on HSE06's bands with spin–orbit coupling, as our own script fitted them to its levels and r²SCAN's", "program": "The DFT code and BoltzTraP2 26.3.1", "known_error": "In our tests on 16 doped crystals with gaps under 1 eV in r²SCAN, it missed 66 measured coefficients by 20 μV/K in the median, and nine in ten by under 70. Our checks add no k-points between the lines that a note describes, so a value can occasionally be off by several times what they show, above all where many bands cross near an edge, as in a supercell."}, "notes": ["Each mass is that of one parabolic band with as many electrons and the same conductivity or Seebeck coefficient. Those are of the electrons alone, and count the undoped crystal's own among them.", "While one sign of carrier conducts, the coefficient depends on how the relaxation time changes with energy, and not on its length. The second set of values has scattering in proportion to the density of states, which in doped crystals missed measurements by more, nearly always falling short, and sometimes had the wrong sign.", "Doping only moves the Fermi level in the static crystal's bands, which is crude at 10²¹ per cm³. Phonon drag and polarons are left out, and whether the crystal can be so doped or so heated isn't calculated.", "The remaining notes are on the crystal's structure and ground state.", "Without spin–orbit coupling, a narrow gap in r²SCAN+rVV10 of a compound of Sb, Te, Hg or Tl can be too wide as well as too narrow."], "caution": "Some of these results are doubtful; see the notes after them.", "values": {"net_doping_per_cm3": [1e+18, 1e+19, 1e+20, 1e+21], "seebeck_coefficient_microvolt_per_K": {"300 K": [-468, -271, -99, -36], "600 K": [-562, -366, -185, -65], "900 K": [-500, -429, -242, -85]}, "seebeck_coefficient_with_scattering_by_density_of_states_microvolt_per_K": {"300 K": [-442, -245, -65, -14], "600 K": [-508, -311, -120, -32], "900 K": [-387, -356, -168, -43]}, "seebeck_coefficient_by_axis_microvolt_per_K": {"a": {"300 K": [-510, -312, -128, -18], "600 K": [-588, -393, -199, -40], "900 K": [-18, -419, -238, -66]}, "b": {"300 K": [-466, -270, -99, -38], "600 K": [-565, -369, -190, -68], "900 K": [-569, -435, -248, -88]}, "c": {"300 K": [-465, -268, -89, -21], "600 K": [-537, -340, -151, -40], "900 K": [-375, -386, -198, -62]}}, "conductivity_over_relaxation_time_1e18_per_ohm_m_s": {"300 K": [0.079, 0.79, 7.5, 64], "600 K": [0.075, 0.74, 7.2, 61], "900 K": [0.092, 0.7, 6.8, 57]}, "conductivity_over_relaxation_time_by_axis_1e18_per_ohm_m_s": {"a": {"300 K": [0.0076, 0.079, 1.0, 7.9], "600 K": [0.0099, 0.1, 1.1, 7.7], "900 K": [0.022, 0.1, 1.0, 7.2]}, "b": {"300 K": [0.19, 1.9, 18, 170], "600 K": [0.18, 1.8, 18, 160], "900 K": [0.22, 1.7, 17, 150]}, "c": {"300 K": [0.036, 0.36, 3.3, 12], "600 K": [0.031, 0.31, 2.8, 12], "900 K": [0.035, 0.25, 2.2, 11]}}, "undoped_seebeck_coefficient_microvolt_per_K": {"600 K": -204, "900 K": -221}, "undoped_seebeck_coefficient_with_scattering_by_density_of_states_microvolt_per_K": {"600 K": 48, "900 K": -66}, "undoped_seebeck_coefficient_by_axis_microvolt_per_K": {"a": {"600 K": 652, "900 K": 402}, "b": {"600 K": -622, "900 K": -451}, "c": {"600 K": 54, "900 K": 16}}, "undoped_conductivity_over_relaxation_time_1e18_per_ohm_m_s": {"600 K": 0.0019, "900 K": 0.053}, "undoped_conductivity_over_relaxation_time_by_axis_1e18_per_ohm_m_s": {"a": {"600 K": 0.0014, "900 K": 0.029}, "b": {"600 K": 0.0034, "900 K": 0.1}, "c": {"600 K": 0.0011, "900 K": 0.025}}, "undoped_carriers_of_each_sign_per_cm3": {"600 K": 1.6e+16, "900 K": 5e+17}, "fermi_level_above_the_conduction_band_bottom_eV": {"300 K": [-0.08, -0.02, 0.08, 0.33], "600 K": [-0.21, -0.09, 0.05, 0.32], "900 K": [-0.36, -0.19, 0.01, 0.31]}, "conductivity_mass_in_electron_masses": {"300 K": [0.36, 0.36, 0.38, 0.44], "600 K": [0.38, 0.38, 0.39, 0.46], "900 K": [0.4, 0.41, 0.41, 0.49]}, "seebeck_mass_in_electron_masses": {"300 K": [0.82, 0.81, 0.76, 1.2], "600 K": [0.85, 0.86, 0.91, 1.1], "900 K": [0.94, 0.95, 0.98, 1.0]}, "highest_power_factor_over_relaxation_time_1e10_W_per_m_K2_s": {"300 K": 12, "600 K": 34, "900 K": 54}, "doping_at_that_power_factor_per_cm3": {"300 K": 5e+20, "600 K": 5e+20, "900 K": 4e+20}, "seebeck_coefficient_at_that_power_factor_microvolt_per_K": {"300 K": -60, "600 K": -103, "900 K": -141}, "with_a_coefficient_of_at_least_100_microvolt_per_K": {"highest_power_factor_over_relaxation_time_1e10_W_per_m_K2_s": {"300 K": 7.9}, "doping_at_that_power_factor_per_cm3": {"300 K": 5e+19}, "seebeck_coefficient_at_that_power_factor_microvolt_per_K": {"300 K": -148}}, "gap_of_these_bands_eV": 0.83}, "structure": {"cell": {"a": 9.37, "b": 12.266, "c": 10.166}, "sites": [["Cs", "4c", 0, 0.0689, 0.25], ["Cs", "4c", 0, 0.711, 0.25], ["Te", "4c", 0, 0.3881, 0.25], ["Te", "16h", 0.2317, 0.3915, 0.0386]], "relaxed_in": "r²SCAN+rVV10", "starting_structure": "a calculated one from the Materials Project"}, "ground_state": {"method": "r²SCAN+rVV10", "program": "dft", "energy_above_hull_meV_per_atom": 0, "magnetic_order": "none"}, "notes_on_the_results": {"notes": ["The bands are r²SCAN's, corrected by a fit to HSE06's own levels at 35 k-points. Near the edges the fit misses a point that is left out of it by about 2 meV, on average.", "The bands have a gap of 0.83 eV, against a gap of 0.50 eV in r²SCAN with spin–orbit coupling.", "Within 0.3 eV of their bottom, the conduction bands have minima at Γ (one valley) and at the zone-boundary point k = (0, 1, 0) (one valley, 0.16 eV higher). Here k is in the reciprocal axes of the conventional cell. Valleys with a barrier of under 15 meV between them count as one. Where two bands cross, the interpolation can make the crossing look like a valley.", "The sums count the calculated bands' states within 1.2 eV of the band edges, with BoltzTraP2's limit on the Fermi function's argument (fd._FD_XMAX) set to 60. For the second set, our script finds the mean squared velocity at each energy in bins of 0.005 meV, on up to eight randomly shifted k-meshes.", "BoltzTraP2 interpolated the bands from 585 k-points that symmetry leaves distinct, and misses further points near the edges by about 1 meV. The crystal's lattice planes lie up to 10.2 Å apart, so each k-point near a band edge was put on a line of 16 across the zone, at right angles to those planes. As a check, the sums were repeated with lines of half as many, and with a Fourier series that is smoother from one line to the next, each time with other random shifts. That changes the given tables of Seebeck coefficients and conductivities by 3% or less, with a coefficient's size taken as at least 86 μV/K and at most 500.", "The undoped crystal's own electrons and holes change the coefficient by 10 μV/K or more up to 10¹⁸ per cm³ at 900 K, and the second set's often at heavier doping and lower temperature too. Those values hang on the gap, and on giving electrons and holes the same relaxation time.", "The undoped values hang on the gap, and the coefficient above all on the assumption that electrons and holes have the same relaxation time. At 600 K the two sets disagree even in its sign, so the bands alone don't settle it. At 600 K they hold only for a perfect crystal, since a real one's defects can outnumber so few carriers. At 300 K so few carriers cross the gap that they aren't given.", "The values without an axis are for grains of all orientations side by side. It can conduct under 5% as well along a as it does at best, so the coefficient there is of little use, and a few carriers of the other sign can set it.", "The highest power factor is sought among the dopings of 10¹⁷ to 10²¹ per cm³ that give the coefficient the carriers' own sign, and leave the Fermi level within 0.5 eV of the gap. At 300 K its coefficient is under 100 μV/K in size, so the carriers' own conduction of heat would leave a poor thermoelectric."]}, "run_times": {"this_property": ["r²SCAN single point, 2 runs (14 atoms): 13 s (16 k-points) and 17 s (60 k-points) on 4 vCPUs (AMD EPYC).", "r²SCAN single point with band energies (14 atoms, 48 k-points, bands at 53 k-points): 16 s on 16 vCPUs (AMD EPYC).", "r²SCAN single point with band energies (14 atoms, 48 k-points, bands at 4 k-points): 20 s on 4 vCPUs (AMD EPYC).", "r²SCAN+SOC single point with band energies, 7 runs (14 atoms, 36 k-points): from 18 s (bands at 5 k-points) to 93 s (bands at 58 k-points) on 16 vCPUs, summing to 5.8 min.", "Gaussian-process model of a hybrid's correction to the bands, 3 runs: 1 to 2 s each on 4 vCPUs (AMD EPYC), summing to 4 s.", "HSE06+SOC single point with band energies, 4 runs (14 atoms, 8 k-points, light settings): from 48 s (bands at 6 k-points) to 3.2 min (bands at 9 k-points) on 32 vCPUs, summing to 7.5 min.", "r²SCAN+SOC single point with band energies, 5 runs (14 atoms, 36 k-points): from 56 s (bands at 71 k-points) to 4.9 min (bands at 70 k-points) on 16 vCPUs (Intel Xeon), summing to 13 min.", "BoltzTraP2, band interpolation and Boltzmann transport, 3 runs (14 atoms, 10 bands): from 8 s (300 irreducible k-points) to 10 s (585 irreducible k-points) on 4 vCPUs (AMD EPYC), summing to 26 s.", "BoltzTraP2, band interpolation and search for valleys (14 atoms, 10 bands, 237 irreducible k-points): 3 s on 4 vCPUs (AMD EPYC).", "Together these used 9.2 vCPU-hours."]}}